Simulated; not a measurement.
{"formula": "Y2RhCu3Ge4", "space_group": "P-4m2", "property": "optical response and colour of a metal", "method": {"name": "r²SCAN", "program": "dft", "known_error": "In our tests on 21 metals, its reflectance near 633 nm missed the measured one by 4 percentage points in the median, but by 19 to 28 in copper, TiN and AuAl₂, and in an earlier test by 38 in VN."}, "notes": ["The spectrum is that of independent particles, without local fields or spin–orbit coupling. The free electrons' damping isn't calculated, but taken as 0.1 eV. The transitions between bands are smeared by 0.1 eV, and their lifetimes, which would smooth peaks and dips, are left out.", "A reflectance is a flat surface's at normal incidence, and the colour is that of its mirror reflection in daylight. They and ε are means over polarisations. The film is free-standing and has that mean ε, and the sunlight is AM1.5G. The sphere is far smaller than the wavelength, and a value for a range is a mean over photon energy.", "r²SCAN puts the filled d bands of Cu too high, so any transitions from them begin too low, in a true metal by some tenths of an eV.", "The lowest plasmon is taken as the first energy at which ε₁ rises through zero with an ε₂ under 2, or under 5 if that zero is sharp. The strongest peak of energy loss can lie far higher. Over 8 eV ε₁ often grazes zero, so the plasmon can be many eV wide, and another zero could have counted. Its energy hasn't been tested against measurement."], "structure": {"cell": {"a": 4.114, "c": 10.024}, "sites": [["Y", "2g", 0, 0.5, 0.2508], ["Rh", "1a", 0, 0, 0], ["Cu", "1b", 0.5, 0.5, 0], ["Cu", "2g", 0, 0.5, 0.6319], ["Ge", "1c", 0.5, 0.5, 0.5], ["Ge", "1d", 0, 0, 0.5], ["Ge", "2g", 0, 0.5, 0.8666]], "relaxed_in": "r²SCAN", "starting_structure": "a calculated one from the Alexandria database"}, "values": {"unscreened_plasma_energy_of_free_electrons_eV": 4.84, "least_unscreened_plasma_energy_over_polarisations_eV": 4.3, "polarisation_of_plasmon_and_onset": "across c", "lowest_plasmon_eV": 15.63, "interband_onset_eV": null, "reflectance_percent": {"450 nm": 52, "550 nm": 50, "633 nm": 54, "650 nm": 54}, "permittivity_at_633_nm": {"ε1": -2.9, "ε2": 16}, "interband_ε2": {"0.5 eV": 62, "0.75 eV": 45, "1 eV": 30, "1.25 eV": 23, "1.5 eV": 19, "2 eV": 15, "3 eV": 12, "5 eV": 9.1}, "plasmonic_quality_−ε1/ε2_at_633_nm": 0.19, "colour_CIELAB": {"L*": 77, "a*": 2, "b*": -1, "C*": 2}, "sunlight_absorbed_by_an_opaque_piece_percent": 39, "daylight_through_a_10_nm_film_percent": 28, "width_of_hyperbolic_range_eV": 0.0, "absorption_of_a_small_sphere_in_water_um2_per_um3": {"400 to 700 nm": 17, "700 to 1350 nm": 6.2}, "mean_interband_ε2_from_800_to_2500_nm": 34}, "ground_state": {"method": "r²SCAN", "program": "dft", "energy_above_hull_meV_per_atom": 73, "magnetic_order": "none"}, "notes_on_the_results": {"notes": ["The free electrons' plasma energy is 4.84 eV (5.1 across c and 4.3 along c). The plasmon is given for light polarised across c, where the crystal conducts best. That polarisation's ε₁ first rises through zero at 4.48 eV, but with an ε₂ of 7.1 that is too damped to count as a plasmon. The lowest zero that is sharp, or has little loss, is the plasmon at 15.63 eV.", "For light polarised across c, the ε₂ of the transitions between bands is already over 1 at 0.3 eV, the lowest energy that is looked at, so no onset is given. A clear window, in which it stays under 1 just above the plasmon, is looked for only where the plasmon lies under 5 eV.", "At 633 nm, by axis, ε is −6.3 + 17i across c and 3.9 + 13i along c. Depending on the polarisation, it reflects 59% across c and 43% along c, a contrast of 17 points by the unrounded values.", "The absorption of a small sphere of it in water has no strong, clear peak between 0.5 and 5 eV, but rises to 53 μm² per μm³ by 5 eV. The sphere's plasmon needs ε₁ near −3.5 and a small ε₂.", "From 1.75 eV to 4.41 eV, ε₁ is negative for one polarisation and positive for another, and that is the widest of several such stretches. But to count as hyperbolic it has to be larger in size than ε₂ in both, and no such range is 0.05 eV wide. Within that stretch it comes nearest at 1.96 eV, where ε is −6.3 + 17i across c and 3.9 + 13i along c."]}, "run_times": {"this_property": ["r²SCAN single point with independent-particle optics (10 atoms, 384 k-points, 192-point k-mesh for the optics, 144 bands, k·p interpolation between the k-points): 97 s on 4 vCPUs (AMD EPYC)."]}}